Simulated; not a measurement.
{"formula": "Cu3ZnW4O16", "space_group": "P1", "property": "orbital make-up of the electronic states", "method": {"name": "r²SCAN+U (U = 3 eV on Cu and 3 eV on W), with Löwdin's projections of the states", "program": "our DFT code", "known_error": "In our tests on eleven compounds of Cr to Ni, VASP's U, which acts on other orbitals than our DFT code's, gave the d states 1 to 9 points more of the valence edge, in one made the lowest empty state another band's, and moved the d states' centre up by up to 0.4 eV and the anion's p down by up to 0.6 in the five where those were compared, while another choice of orbitals often changes a share by 10 to 60% of itself."}, "notes": ["Our DFT code projects the states on free atoms' orbitals, made orthogonal by Löwdin's method, and our own script averages over energy, so counts and shares are approximate.", "A shell's centre is the mean energy of the middle 80% of its filled states, over all its element's atoms, and its marks are the means around their 10% and 90% points. Its count includes its share of the bonds, so a formally empty shell has one too.", "What a shell has below the lowest energy that is counted, as in the 2s bands of N, O and F, is left out, so its count can be short.", "In our tests against measurement (in arXiv:1505.05245 and arXiv:2007.11150), r²SCAN put the d states of Zn and Cd 1.6 to 3.2 eV too high.", "Energies are from the valence-band top, and states are counted down to −12 eV, or −17 for Zn 3d. A shell may have gaps between its marks, so its centre is a mean and needn't be a level. Weight in a distant band can pull a mark far out, and the centre too.", "The U lowers the filled states of the shell that it acts on and raises the empty ones, so these figures depend on its size.", "The shares of the highest filled and the lowest empty state are means over any states that are degenerate with them. Those within 0.3 eV can differ, since a flatter band nearby can outweigh that state.", "The rest of the states lies in shells that aren't named, such as most elements' outer s, or in no orbital, as between the atoms. Most metals' empty p shells aren't projected on, so their neighbours' counts and shares take in part of that weight.", "These states are calculated without spin–orbit coupling, which would split W 5d.", "The remaining notes are on the crystal's structure and ground state.", "In our tests on ten oxides and oxychlorides of divalent Cu, the gap in r²SCAN with a U missed measured ones by 0.4 eV on average, and was from 1.0 too narrow to 0.4 too wide.", "r²SCAN+U can choose the wrong magnetic order, or give one to a crystal that really has none."], "caution": "The crystal's structure or ground state is in some doubt; see the notes after the results.", "values": {"filled_shells": {"Cu 3d": {"electrons_per_atom": 9.1, "centre_eV": -3.29, "lower_mark_eV": -5.6, "upper_mark_eV": -1.2}, "Zn 3d": {"electrons_per_atom": 9.9, "centre_eV": -4.34, "lower_mark_eV": -5.7, "upper_mark_eV": -2.3}, "W 5d": {"electrons_per_atom": 3.0, "centre_eV": -4.42, "lower_mark_eV": -6.2, "upper_mark_eV": -2.0}, "O 2p": {"electrons_per_atom": 4.9, "centre_eV": -2.95, "lower_mark_eV": -5.8, "upper_mark_eV": -0.7}}, "shares_within_0.3_eV_of_the_valence_band_top_percent": {"O 2p": 74, "Cu 3d": 20, "Zn 3d": 2, "W 5d": 1, "the rest": 3}, "shares_within_0.3_eV_of_the_conduction_band_bottom_percent": {"Cu 3d": 64, "O 2p": 21, "W 5d": 10, "the rest": 5}, "shares_of_the_highest_filled_state_percent": {"O 2p": 72, "Cu 3d": 23, "W 5d": 1, "Zn 3d": 1, "the rest": 2}, "shares_of_the_lowest_empty_state_percent": {"Cu 3d": 60, "O 2p": 20, "W 5d": 15, "the rest": 5}}, "structure": {"cell": {"a": 4.7, "b": 4.884, "c": 11.662, "alpha": 88.5, "beta": 84.22, "gamma": 87.77}, "sites": [["Cu", "1a", 0, 0, 0], ["Cu", "1a", 0.0012, 0.4896, 0.84], ["Cu", "1a", 0.9882, 0.9948, 0.502], ["Zn", "1a", 0.9839, 0.4809, 0.3288], ["W", "1a", 0.4724, 0.4957, 0.5825], ["W", "1a", 0.4941, 0.5072, 0.0833], ["W", "1a", 0.5116, 0.9893, 0.7577], ["W", "1a", 0.5099, -0.0034, 0.2603], ["O", "1a", 0.2332, 0.1484, 0.8614], ["O", "1a", 0.2328, 0.1461, 0.3631], ["O", "1a", 0.2361, 0.6627, 0.4905], ["O", "1a", 0.2553, 0.6747, 0.9939], ["O", "1a", 0.2741, 0.1879, 0.6252], ["O", "1a", 0.2774, 0.6733, 0.7288], ["O", "1a", 0.2881, 0.6852, 0.2281], ["O", "1a", 0.2928, 0.2, 0.1264], ["O", "1a", 0.7086, 0.2973, 0.718], ["O", "1a", 0.7043, 0.8122, 0.6119], ["O", "1a", 0.7213, 0.3093, 0.2219], ["O", "1a", 0.7236, 0.8201, 0.1134], ["O", "1a", 0.7447, 0.828, 0.3507], ["O", "1a", 0.7482, 0.8168, 0.8474], ["O", "1a", 0.7532, 0.3355, 0.4835], ["O", "1a", 0.7693, 0.3431, 0.9816]], "relaxed_in": "r²SCAN+U (U = 3 eV on Cu and 3 eV on W)", "starting_structure": "a calculated one from the Materials Project"}, "ground_state": {"method": "r²SCAN+U", "program": "our DFT code", "energy_above_hull_meV_per_atom": 3, "magnetic_order": "antiferromagnetic"}, "notes_on_the_results": {"notes": ["The remaining notes are on the crystal's structure and ground state.", "The electrons with a U may settle in several states, and this is the lowest that a search found in this cell."]}, "run_times": {"this_property": ["Our DFT code, r²SCAN+U single point with density of states (48 atoms, 54 k-points, 360-point k-mesh for the density of states, spin-polarised): 7.6 min on 16 vCPUs (AMD EPYC)."]}}